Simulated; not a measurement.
{"formula": "Cd2AuPuO6", "space_group": "C2/m", "property": "relaxed structure and formation energy", "method": {"name": "r²SCAN+U (U = 1 eV on Pu)", "program": "dft", "known_error": "On 18 oxides and halides of Np and Pu in our tests, each left out of the fit of its elements' energies, it missed measured formation enthalpies by 0.04 eV per atom on average, but, partly against estimated enthalpies, it put some halides 0.05 to 0.27 too low."}, "notes": ["A learned potential took the relaxation's first steps, and DFT finished it. No distortion of lower symmetry was looked for, except any that an order of spins or orbitals brings, so the crystal may be unstable against one.", "The values with spin–orbit coupling rest on a further run, with no atom moved and the spins started along c. All the others leave it out.", "The hull is built from a list of measured and predicted phases of these elements, in the same method. Most of those were relaxed by a learned potential and then loosely by DFT, which in a few left the potential's cell as it was.", "The energies of the metals with a U, and of O₂, F₂ and Cl₂, each have a shift that is fitted to measured formation enthalpies.", "The density takes Pu's mass number as 244.", "A label such as O1 counts that element's sites, in the structure's order.", "The formation energy is relative to hcp Cd, fcc Au, Pu's fitted energy and O₂'s fitted energy.", "Our list of phases has no other structure of this formula, so none was compared.", "The moments on plutonium are the spins alone, without the orbital moment, which opposes the spin and is usually as large or larger. The real moments on plutonium, and their order, may be quite different, or they may vanish.", "Plutonium has no stable isotope, so this crystal is radioactive.", "The formation energy isn't corrected for spin–orbit coupling.", "In our tests on NpO₂ and PuO₂, the gap in r²SCAN+U was 0.9 to 1.4 eV too narrow (against the measured gaps in McCleskey et al., J. Appl. Phys. 113, 013515, 2013).", "r²SCAN+U can choose the wrong magnetic order, or give one to a crystal that really has none."], "caution": "Some of these results are doubtful; see the notes after them.", "structure": {"cell": {"a": 10.826, "b": 5.668, "c": 5.336, "beta": 114.78}, "sites": [["Cd", "4i", 0.2565, 0, 0.8297], ["Au", "2a", 0, 0, 0], ["Pu", "2d", 0, 0.5, 0.5], ["O", "4i", 0.3255, 0, 0.499], ["O", "8j", 0.0947, 0.2359, 0.865]], "relaxed_in": "r²SCAN+U (U = 1 eV on Pu)", "before_relaxation": {"source": "a calculated one from the Alexandria database", "space_group": "C2/m", "cell": {"a": 11.019, "b": 5.748, "c": 5.364, "beta": 115.2}, "sites": [["Cd", "4i", 0.2556, 0, 0.8273], ["Au", "2a", 0, 0, 0], ["Pu", "2d", 0, 0.5, 0.5], ["O", "4i", 0.3266, 0, 0.5025], ["O", "8j", 0.0931, 0.2361, 0.8575]]}}, "values": {"formation_energy_eV_per_atom": -1.676, "energy_above_hull_meV_per_atom": 42, "band_gap_eV": 1.49, "gap_is_direct": false, "least_direct_gap_eV": 1.72, "density_g_per_cm3": 8.51, "volume_Å3_per_atom": 14.86, "magnetic_order": "ferromagnetic", "kind_of_order_is_decided_in_this_method": false, "net_moment_μB_per_formula_unit": 3.0, "band_gap_with_spin_orbit_eV": 1.49, "dimensions_of_bonding": 3, "is_polar": false, "nearest_neighbours_Å": {"Pu–O": 1.89, "Au–O": 1.99, "Cd–O": 2.19}, "neighbours": {"Cd": "5 O (1 at 2.19, 2 at 2.27 and 2 at 2.30 Å) [distorted CdO₅ square pyramid]", "Au": "4 O at 1.99 Å [AuO₄ square, angles 84 to 96°]", "Pu": "6 O (2 at 1.89 and 4 at 2.33 Å, the nearest two 180° apart) [PuO₆ octahedron, uneven bonds, angles 80 to 100°]", "O1": "1 Pu at 1.89 Å and 1 Cd at 2.19 Å", "O2": "1 Au at 1.99 Å, 2 Cd at 2.27 and 2.30 Å and 1 Pu at 2.33 Å"}, "shortest_distances_of_other_pairs_Å": {"Cd–Au": 3.26, "Cd–Cd": 3.4, "Cd–Pu": 3.44, "Au–Pu": 3.89}, "lowest_mixture_of_other_formulas": [{"formula": "CdAu2O4", "space_group": "I4_1/a", "share_of_atoms": 0.35, "formation_energy_eV_per_atom": -0.671, "structure_is_by_analogy": true}, {"formula": "CdO", "space_group": "Fm-3m", "share_of_atoms": 0.3, "formation_energy_eV_per_atom": -1.331, "structure_is_from": "the Materials Project"}, {"formula": "PuO2", "space_group": "Fm-3m", "share_of_atoms": 0.3, "formation_energy_eV_per_atom": -3.613, "structure_is_from": "the Materials Project"}, {"formula": "O2", "share_of_atoms": 0.05}], "energy_above_that_mixture_meV_per_atom": 42}, "notes_on_the_results": {"notes": ["The lowest orders that were compared lie within 1 meV per magnetic atom of each other, so in this method the crystal would order only below about 10 K, if at all, unless other pairs of spins couple more strongly.", "Through its 5 O, Cd shares edges with 2 Cd, 1 Au and 1 Pu, and corners with 2 Au and 3 Pu. Through its 4 O, Au shares edges with 2 Cd, and corners with 4 Cd and 4 Pu. Through its 6 O, Pu shares edges with 2 Cd, and corners with 6 Cd and 4 Au.", "The magnetic order is undecided, since the lowest states are too close to rank with confidence.", "The gap depends on the order: in r²SCAN+U and on the same k-points, another state, with opposed spins and no net moment, has a gap that is 0.28 eV wider.", "Occupations of the f shells' natural orbitals, out of 1 for each spin, with U = 1 eV on Pu: Pu, majority 0.99 × 3, 0.58, 0.25, 0.24, 0.10 and minority 0.35, 0.17, 0.16, 0.08, 0.05, 0.02, 0.00. These 5f orbitals are found without spin–orbit coupling, which would mix them, so the real states are combinations of them.", "The electrons with a U may settle in several states, and this is the lowest that a search found in this cell.", "The band gap is indirect, from the zone-boundary point k = (1, 0, −0.5) to the zone-boundary point k = (0, 0, 0.5). Both edges of the gap belong to the majority spin. The least direct gap within one spin lies at the zone-boundary point k = (0, 0, 0.5). Here k is in the reciprocal axes of the conventional cell."]}, "run_times": {"relaxation_and_ground_state": ["The learned potential PET-OMat, first guess at the structure, which DFT may not use (10 atoms): 12 s on 4 vCPUs (AMD EPYC).", "r²SCAN+U single point, 14 runs: from 9 s (10 atoms, 48 k-points, light settings) to 80 s (10 atoms, 72 k-points, spin-polarised) on 4 vCPUs, summing to 7.7 min.", "r²SCAN+U single point, 6 runs (spin-polarised): from 13 s (10 atoms, 72 k-points) to 2.3 min (20 atoms, 144 k-points) on 16 vCPUs, summing to 6.3 min.", "r²SCAN+U search for the lowest filling of the orbitals, 2 runs (10 atoms, 24 k-points, spin-polarised, light settings): 13 s to 3.8 min each on 4 vCPUs.", "r²SCAN+U relaxation (10 atoms, 72 k-points, spin-polarised, 10 steps): 86 s on 16 vCPUs (Intel Xeon).", "r²SCAN+U single point with band energies, 2 runs (10 atoms, 288 k-points, spin-polarised): 31 s (bands at 10 k-points) and 37 s (bands at 113 k-points) on 16 vCPUs (Intel Xeon).", "r²SCAN+U single point with band energies (10 atoms, 48 k-points, bands at 16 k-points, spin-polarised): 42 s on 4 vCPUs (Intel Xeon).", "r²SCAN+U+SOC single point with band energies (10 atoms, 48 k-points, bands at 16 k-points): 64 s on 16 vCPUs (Intel Xeon).", "Together these used 3.5 vCPU-hours."]}}